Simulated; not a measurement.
{"formula": "MoO2Te", "space_group": "P-1", "property": "electric field gradients and quadrupole couplings", "method": {"name": "r²SCAN+U (U = 2.7 eV on Mo)", "program": "dft", "known_error": "In our tests on 74 crystals, none a known magnet or with a U, 83 quadrupole couplings lay typically 10% from the measured ones, but small ones can be far off, and in four salts with nearly degenerate d orbitals Fe's Mössbauer splittings were mostly 1.6 to 3 times too large."}, "notes": ["The gradients are for atoms at rest. Vzz is the tensor's principal value of largest size. A coupling is the size of eQVzz/h, for the isotope's tabulated quadrupole moment Q (Stone, IAEA, INDC(NDS)-0833, 2021).", "Spin–orbit coupling is left out, which can move the gradients at and beside Te. In our tests it moved some heavy elements' by next to nothing, and Bi's in Bi₂Se₃ by over half.", "The gradients are those of the magnetic state, whose order, uneven filling of the orbitals or slight distortion can give a site a gradient or an asymmetry that the structure's symmetry forbids. Where it makes a site's atoms differ, the largest is given. An NQR line leaves out the hyperfine field of that order, which would split it.", "The remaining notes are on the crystal's structure and ground state.", "A non-collinear magnetic order, of which none was calculated, may be lower.", "r²SCAN+U can choose the wrong magnetic order, or give one to a crystal that really has none."], "caution": "Some of these results are doubtful; see the notes after them.", "structure": {"cell": {"a": 3.265, "b": 3.28, "c": 6.539, "alpha": 85.67, "beta": 79.14, "gamma": 63.39}, "sites": [["Mo", "1a", 0, 0, 0], ["O", "2i", 0.2809, 0.3459, 0.1554], ["Te", "1g", 0, 0.5, 0.5]], "relaxed_in": "r²SCAN+U (U = 2.7 eV on Mo)", "starting_structure": "a calculated one from the Alexandria database"}, "values": {"sites": {"Mo": {"Vzz_1e21_V_per_m2": 5.71, "asymmetry": 0.17, "isotope": "95Mo", "quadrupole_coupling_size_MHz": 3.04, "highest_NQR_line_MHz": 0.905}, "O": {"Vzz_1e21_V_per_m2": 3.46, "asymmetry": 0.19, "Vzz_axis": "towards a neighbouring Te", "isotope": "17O", "quadrupole_coupling_size_MHz": 2.14, "highest_NQR_line_MHz": 0.638}, "Te": {"Vzz_1e21_V_per_m2": 95.3, "asymmetry": 0.59}}}, "ground_state": {"method": "r²SCAN+U", "program": "dft", "energy_above_hull_meV_per_atom": 328, "magnetic_order": "antiferromagnetic", "kind_of_order_is_decided_in_this_method": false}, "notes_on_the_results": {"notes": ["By Löwdin's projections, O's p orbital along the axis of Vzz holds 1.60 electrons, and the two across it 1.71 each on average. These counts move charge from anions to cations, so they compare only between sites with like neighbours, and to about 0.03 electron. In our tests an imbalance of under 0.2 electron followed the gradient poorly.", "At Mo and Te, a coarser mesh of k-points may change the gradient by up to a quarter, or by 0.04 × 10²¹ V/m² where it is small.", "The remaining notes are on the crystal's structure and ground state.", "The crystal's relaxation began in space group R-3m with 4 atoms in the primitive cell, and didn't keep that symmetry.", "Started from a learned potential's guess instead, DFT relaxes the crystal into another form, with space group P-1 and 20.55 Å³ per atom, which is 83 meV per atom lower, and which the energy above the hull doesn't count.", "Against the structure on which the magnetic orders were first compared, the lowest one's relaxation strains the crystal by up to 6.0% and shifts atoms by up to 0.05 Å.", "The electrons with a U may settle in several states, and this is the lowest that a search found in this cell.", "The crystal comes out as a metal with its U, which suits insulators: a U favours moments, and an order of charges or orbitals that would open a gap can be missed.", "A U works against bonds between atoms of Mo or W, and favours moments in their place: in our tests with r²SCAN, it removed the pairs of MoO₂'s measured structure, and took the real La₂Mo₂O₇ from 9 to 67 meV per atom above the hull. Here such atoms have moments and lie near enough to bond, so those moments, the structure and any gap may be false, and the crystal may seem more stable than it is."]}, "run_times": {"this_property": ["r²SCAN+U single point with electric field gradients, 2 runs (8 atoms, spin-polarised): 89 s (1,584 k-points) and 3.4 min (3,120 k-points) on 16 vCPUs (AMD EPYC).", "r²SCAN+U single point (8 atoms, 1,800 k-points, spin-polarised): 2.2 min on 16 vCPUs (AMD EPYC).", "Together these used 1.9 vCPU-hours."]}}